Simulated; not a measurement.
{"formula": "Ca2LaCuSe4", "space_group": "Cmcm", "property": "band gap under pressure", "method": {"name": "r²SCAN+rVV10, from cells of slightly less and more volume with the shape and atoms relaxed, at 0 K", "program": "dft", "known_error": "In our tests of r²SCAN on nine mostly stiff crystals without moments, the gap's dE/d ln V was on average 1.0 eV from the measured one and its dE/dP 7 meV per GPa, though a soft crystal's error per GPa can be many times that."}, "notes": ["The remaining notes are on the crystal's structure and ground state.", "r²SCAN+rVV10 puts Cu's and Ag's filled d levels too high, so such a compound's gap is typically 0.6 to 1.1 eV too narrow, and can close."], "caution": "Some of these results are doubtful; see the notes after them.", "values": {"gap_slope_with_pressure_meV_per_GPa": -16.0, "gap_slope_with_log_volume_eV": 0.97, "least_direct_gap_slope_with_log_volume_eV": 0.35, "hydrostatic_bulk_modulus_GPa": 60.5}, "structure": {"cell": {"a": 4.103, "b": 13.42, "c": 14.256}, "sites": [["Ca", "8f", 0, 0.3685, 0.0605], ["La", "4c", 0, 0.1148, 0.25], ["Cu", "4c", 0, 0.8475, 0.25], ["Se", "4a", 0, 0, 0], ["Se", "4c", 0, 0.4493, 0.25], ["Se", "8f", 0, 0.2771, 0.625]], "relaxed_in": "r²SCAN+rVV10", "starting_structure": "a calculated one from the Alexandria database"}, "ground_state": {"method": "r²SCAN+rVV10", "program": "dft", "energy_above_hull_meV_per_atom": 37, "band_gap_eV": 1.21, "magnetic_order": "none"}, "notes_on_the_results": {"notes": ["With 2% less and more volume (steps of 0.02 in ln V), and the shape and atoms relaxed, the pressure changes by +1.26 and −1.16 GPa, which is a bulk modulus of 60.5 GPa. Each 1% of volume changes a by 0.25%, b by 0.31% and c by 0.43%.", "The r²SCAN+rVV10 gap changes by −20 meV when squeezed and by +18 meV when stretched, so dE/d ln V is 0.97 eV and dE/dP is −16.0 meV per GPa.", "The least direct gap changes by −8 meV when squeezed and by +6 meV when stretched, so its dE/d ln V is 0.35 eV and its dE/dP is −5.7 meV per GPa.", "A slope of under 1 eV in the volume is within the method's error, so even its sign is unsure."]}, "run_times": {"this_property": ["r²SCAN+rVV10 relaxation in a fixed cell, 6 runs (16 atoms, 96 k-points): from 14 s (1 step) to 26 s (4 steps) on 16 vCPUs (AMD EPYC), summing to 2.0 min.", "r²SCAN+rVV10 single point with band energies, 3 runs (16 atoms, 24 k-points, bands at 32 k-points): 8 to 10 s each on 16 vCPUs (AMD EPYC), summing to 27 s.", "Together these used 39 vCPU-minutes."]}}